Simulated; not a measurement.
{"series": "Core levels after a step on several surfaces: MoO₂Cl₂ dissociates at its bond to Cl", "what_changes": "the surface", "about": "These values are gathered from the members' own records, and the series may have further members that aren't given here. A pair of members is compared in the methods that have both. The methods disagree on it if two put it in opposite orders, each by more than any stated margin, and it's otherwise too close to tell if one is within that margin. Signs are counted likewise. A percentage is null where the mean size is within the margin. Agreement between methods doesn't show that they're right.", "quantities": [{"quantity": "Mo 3d5/2 binding energy from the Fermi level, in eV", "methods_and_checks": ["Plane-wave PAW DFT in VASP 6.6.1, as the difference of total energies with and without a core hole, corrected on a surface for the hole's periodic images. Each functional takes the same structure, which r²SCAN+rVV10 in our DFT code relaxed, mostly from a learned potential's proposal. Each element's binding energies are tied to one measured line, so the functionals' agreement on their size shows little, and it's their changes between members that test them. The runs have a frozen core, and on our test molecules r²SCAN's 2p shifts of Al, Si, P and S were on average 6 to 7% larger than all-electron PySCF's, by up to 0.6 eV, and some metals' were off by as large a share or more. A small shift whose initial- and final-state parts nearly cancel can be off by a larger one. A member with unlike atoms of an element gives the sort that its note names. Unless the quantity names an element, that atom can be of another element from one member to the next, as the one that binds comes first. Outside metals each face has its own zero, its vacuum level, so a change of binding energy between faces includes that of their potentials, and spectra wouldn't show it as it stands. Members can differ in their site and coverage, and their own records have the known errors."], "members": [{"member": "Mo(110), with half a layer of O in threefold hollows (2×1)", "note": "3d5/2 of Mo in ClMoO2, bonded to 2 O and Cl, and to O and Mo of the surface; its own record has a doubt; its sort is unchecked against measurements", "r²SCAN": 229.53, "RPBE": 229.39, "PBEsol": 229.38}, {"member": "Ru(0001), with a quarter layer of O in hcp hollows (2×2)", "note": "3d5/2 of Mo in ClMoO2, bonded to 2 O and Cl, and to O of the surface; its sort is unchecked against measurements", "r²SCAN": 230.01, "RPBE": 229.8, "PBEsol": 229.75}, {"member": "W(110), with half a layer of O in threefold hollows (2×1)", "note": "3d5/2 of Mo in ClMoO2, bonded to 2 O and Cl, and to O and W of the surface; its own record has a doubt; its sort is unchecked against measurements", "r²SCAN": 229.48, "RPBE": 229.34, "PBEsol": 229.32}, {"member": "bare Ag(111)", "note": "3d5/2 of Mo in ClMoO2, bonded to 2 O and Cl, and to Ag of the surface; its sort is unchecked against measurements", "r²SCAN": 229.67, "RPBE": 229.52, "PBEsol": 229.5}, {"member": "bare Al(111)", "note": "3d5/2 of Mo in ClMoO2, bonded to 2 O and Cl, and to Al of the surface; its own record has a doubt; its sort is unchecked against measurements", "r²SCAN": 228.84, "RPBE": 228.75, "PBEsol": 228.73}, {"member": "bare Au(111)", "note": "3d5/2 of Mo in ClMoO2, bonded to 2 O and Cl, and to 3 Au of the surface; its sort is unchecked against measurements", "r²SCAN": 229.93, "RPBE": 229.75, "PBEsol": 229.71}, {"member": "bare Co(0001)", "note": "3d5/2 of Mo in ClMoO2, bonded to 2 O and Cl, and to Co of the surface; its own record has a doubt; its sort is unchecked against measurements", "r²SCAN": 229.28, "RPBE": 229.24, "PBEsol": 229.23}, {"member": "bare Cu(110)", "note": "3d5/2 of Mo in ClMoO2, bonded to 2 O and Cl, and to 2 Cu of the surface; its own record has a doubt; its sort is unchecked against measurements", "r²SCAN": 229.03, "RPBE": 228.93, "PBEsol": 228.93}, {"member": "bare Cu(111)", "note": "3d5/2 of Mo in ClMoO2, bonded to 2 O and Cl, and to Cu of the surface; its sort is unchecked against measurements", "r²SCAN": 229.56, "RPBE": 229.39, "PBEsol": 229.37}, {"member": "bare Ir(111)", "note": "3d5/2 of Mo in ClMoO2, bonded to 2 O and Cl, and to Ir of the surface; its sort is unchecked against measurements", "r²SCAN": 229.67, "RPBE": 229.48, "PBEsol": 229.45}, {"member": "bare Ni(111)", "note": "3d5/2 of Mo in ClMoO2, bonded to 2 O and Cl, and to Ni of the surface; its sort is unchecked against measurements", "r²SCAN": 229.51, "RPBE": 229.36, "PBEsol": 229.33}, {"member": "bare Pd(111)", "note": "3d5/2 of Mo in ClMoO2, bonded to 2 O and Cl, and to 2 Pd of the surface; its sort is unchecked against measurements", "r²SCAN": 229.81, "RPBE": 229.62, "PBEsol": 229.57}, {"member": "bare Pt(111)", "note": "3d5/2 of Mo in ClMoO2, bonded to 2 O and Cl, and to 2 Pt of the surface; its own record has a doubt; its sort is unchecked against measurements", "r²SCAN": 229.89, "RPBE": 229.69, "PBEsol": 229.63}, {"member": "bare Rh(111)", "note": "3d5/2 of Mo in ClMoO2, bonded to 2 O and Cl, and to Rh of the surface; its sort is unchecked against measurements", "r²SCAN": 229.6, "RPBE": 229.42, "PBEsol": 229.38}, {"member": "bare Ru(0001)", "note": "3d5/2 of Mo in ClMoO2, bonded to 2 O and Cl, and to Ru of the surface; its sort is unchecked against measurements", "r²SCAN": 229.41, "RPBE": 229.25, "PBEsol": 229.22}, {"member": "bare TiN(100)", "note": "3d5/2 of Mo in ClMoO2, bonded to 2 O and Cl, and to N and Ti of the surface; its sort is unchecked against measurements", "r²SCAN": 229.02, "RPBE": 228.94, "PBEsol": 228.94}, {"member": "bare W(110)", "note": "3d5/2 of Mo in ClMoO2, bonded to 2 O and Cl, and to W of the surface; its sort is unchecked against measurements", "r²SCAN": 228.54, "RPBE": 228.45, "PBEsol": 228.44}, {"member": "bare cubic TaN(100), distorted", "note": "3d5/2 of Mo in ClMoO2, bonded to 2 O and Cl, and to N and Ta of the surface; its own record has a doubt; its sort is unchecked against measurements. Here the slab is probably too thin or too distorted, so Ta's lines may be off by 0.8 eV, which can be most of a shift, and others are less sure.", "r²SCAN": 228.57, "RPBE": 228.49, "PBEsol": 228.51}], "agreement": {"margin": 0.1, "all methods": {"on_each_member's_sign": {"agree": 18, "disagree": 0}, "on_each_pair's_order": {"agree": 127, "disagree": 0, "too_close_to_tell": 26}}, "RPBE against r²SCAN": {"on_each_member's_sign": {"agree": 18, "disagree": 0}, "on_each_pair's_order": {"agree": 128, "disagree": 0, "too_close_to_tell": 25}, "mean_difference": -0.141, "mean_absolute_difference_as_percent_of_the_mean_size": 0.1, "mean_absolute_difference_in_changes_between_members_as_percent_of_their_mean_size": 11.4}, "PBEsol against r²SCAN": {"on_each_member's_sign": {"agree": 18, "disagree": 0}, "on_each_pair's_order": {"agree": 127, "disagree": 0, "too_close_to_tell": 26}, "mean_difference": -0.164, "mean_absolute_difference_as_percent_of_the_mean_size": 0.1, "mean_absolute_difference_in_changes_between_members_as_percent_of_their_mean_size": 15.7}}}, {"quantity": "Cl 2p3/2 binding energy from the Fermi level, in eV", "methods_and_checks": ["Plane-wave PAW DFT in VASP 6.6.1, as the difference of total energies with and without a core hole, corrected on a surface for the hole's periodic images. Each functional takes the same structure, which r²SCAN+rVV10 in our DFT code relaxed, mostly from a learned potential's proposal. Each element's binding energies are tied to one measured line, so the functionals' agreement on their size shows little, and it's their changes between members that test them. The runs have a frozen core, and on our test molecules r²SCAN's 2p shifts of Al, Si, P and S were on average 6 to 7% larger than all-electron PySCF's, by up to 0.6 eV, and some metals' were off by as large a share or more. A small shift whose initial- and final-state parts nearly cancel can be off by a larger one. A member with unlike atoms of an element gives the sort that its note names. Unless the quantity names an element, that atom can be of another element from one member to the next, as the one that binds comes first. Outside metals each face has its own zero, its vacuum level, so a change of binding energy between faces includes that of their potentials, and spectra wouldn't show it as it stands. Members can differ in their site and coverage, and their own records have the known errors."], "members": [{"member": "Mo(110), with half a layer of O in threefold hollows (2×1)", "note": "2p3/2 of Cl, bonded to 3 Mo of the surface; its own record has a doubt; its sort is unchecked against measurements", "r²SCAN": 198.84, "RPBE": 198.91, "PBEsol": 198.97}, {"member": "Ru(0001), with a quarter layer of O in hcp hollows (2×2)", "note": "2p3/2 of Cl, bonded to 3 Ru of the surface; its sort is unchecked against measurements", "r²SCAN": 198.54, "RPBE": 198.63, "PBEsol": 198.71}, {"member": "W(110), with half a layer of O in threefold hollows (2×1)", "note": "2p3/2 of Cl, bonded to 3 W of the surface; its own record has a doubt; its sort is unchecked against measurements", "r²SCAN": 199.17, "RPBE": 199.24, "PBEsol": 199.28}, {"member": "bare Ag(111)", "note": "2p3/2 of Cl, bonded to 3 Ag of the surface; its sort is unchecked against measurements", "r²SCAN": 197.64, "RPBE": 197.68, "PBEsol": 197.68}, {"member": "bare Al(111)", "note": "2p3/2 of Cl, bonded to Al of the surface; its own record has a doubt; its sort is unchecked against measurements", "r²SCAN": 198.17, "RPBE": 198.21, "PBEsol": 198.27}, {"member": "bare Au(111)", "note": "2p3/2 of Cl, bonded to 3 Au of the surface; its sort is unchecked against measurements", "r²SCAN": 197.45, "RPBE": 197.56, "PBEsol": 197.6}, {"member": "bare Co(0001)", "note": "2p3/2 of Cl, bonded to 3 Co of the surface; its sort is unchecked against measurements", "r²SCAN": 198.61, "RPBE": 198.68, "PBEsol": 198.7}, {"member": "bare Cu(110)", "note": "2p3/2 of Cl, bonded to 2 Cu of the surface; its own record has a doubt; its sort is unchecked against measurements", "r²SCAN": 198.05, "RPBE": 198.12, "PBEsol": 198.12}, {"member": "bare Cu(111)", "note": "2p3/2 of Cl, bonded to 3 Cu of the surface; its sort is unchecked against measurements", "r²SCAN": 198.3, "RPBE": 198.37, "PBEsol": 198.38}, {"member": "bare Ir(111)", "note": "2p3/2 of Cl, bonded to 3 Ir of the surface; its sort is unchecked against measurements", "r²SCAN": 198.71, "RPBE": 198.8, "PBEsol": 198.86}, {"member": "bare Ni(111)", "note": "2p3/2 of Cl, bonded to 3 Ni of the surface; its sort is unchecked against measurements", "r²SCAN": 198.6, "RPBE": 198.58, "PBEsol": 198.59}, {"member": "bare Pd(111)", "note": "2p3/2 of Cl, bonded to 3 Pd of the surface; its sort is unchecked against measurements", "r²SCAN": 197.95, "RPBE": 198.05, "PBEsol": 198.1}, {"member": "bare Pt(111)", "note": "2p3/2 of Cl, bonded to 3 Pt of the surface; its own record has a doubt; its sort is unchecked against measurements", "r²SCAN": 198.39, "RPBE": 198.49, "PBEsol": 198.54}, {"member": "bare Rh(111)", "note": "2p3/2 of Cl, bonded to 3 Rh of the surface; its sort is unchecked against measurements", "r²SCAN": 198.51, "RPBE": 198.59, "PBEsol": 198.65}, {"member": "bare Ru(0001)", "note": "2p3/2 of Cl, bonded to 3 Ru of the surface; its sort is unchecked against measurements", "r²SCAN": 198.79, "RPBE": 198.86, "PBEsol": 198.92}, {"member": "bare TiN(100)", "note": "2p3/2 of Cl, bonded to Ti of the surface; its sort is unchecked against measurements", "r²SCAN": 198.03, "RPBE": 198.03, "PBEsol": 198.0}, {"member": "bare W(110)", "note": "2p3/2 of Cl, bonded to 3 W of the surface; its sort is unchecked against measurements", "r²SCAN": 199.53, "RPBE": 199.59, "PBEsol": 199.62}, {"member": "bare cubic TaN(100), distorted", "note": "2p3/2 of Cl, bonded to Ta of the surface; its own record has a doubt; its sort is unchecked against measurements. Here the slab is probably too thin or too distorted, so Ta's lines may be off by 0.8 eV, which can be most of a shift, and others are less sure.", "r²SCAN": 198.25, "RPBE": 198.28, "PBEsol": 198.24}], "agreement": {"margin": 0.1, "all methods": {"on_each_member's_sign": {"agree": 18, "disagree": 0}, "on_each_pair's_order": {"agree": 134, "disagree": 0, "too_close_to_tell": 19}}, "RPBE against r²SCAN": {"on_each_member's_sign": {"agree": 18, "disagree": 0}, "on_each_pair's_order": {"agree": 135, "disagree": 0, "too_close_to_tell": 18}, "mean_difference": 0.0633, "mean_absolute_difference_as_percent_of_the_mean_size": 0.0, "mean_absolute_difference_in_changes_between_members_as_percent_of_their_mean_size": 6.4}, "PBEsol against r²SCAN": {"on_each_member's_sign": {"agree": 18, "disagree": 0}, "on_each_pair's_order": {"agree": 136, "disagree": 0, "too_close_to_tell": 17}, "mean_difference": 0.0944, "mean_absolute_difference_as_percent_of_the_mean_size": 0.1, "mean_absolute_difference_in_changes_between_members_as_percent_of_their_mean_size": 11.8}}}, {"quantity": "O 1s binding energy from the Fermi level, in eV", "methods_and_checks": ["Plane-wave PAW DFT in VASP 6.6.1, as the difference of total energies with and without a core hole, corrected on a surface for the hole's periodic images. Each functional takes the same structure, which r²SCAN+rVV10 in our DFT code relaxed, mostly from a learned potential's proposal. Each element's binding energies are tied to one measured line, so the functionals' agreement on their size shows little, and it's their changes between members that test them. The runs have a frozen core, and on our test molecules r²SCAN's 2p shifts of Al, Si, P and S were on average 6 to 7% larger than all-electron PySCF's, by up to 0.6 eV, and some metals' were off by as large a share or more. A small shift whose initial- and final-state parts nearly cancel can be off by a larger one. A member with unlike atoms of an element gives the sort that its note names. Unless the quantity names an element, that atom can be of another element from one member to the next, as the one that binds comes first. Outside metals each face has its own zero, its vacuum level, so a change of binding energy between faces includes that of their potentials, and spectra wouldn't show it as it stands. Members can differ in their site and coverage, and their own records have the known errors."], "members": [{"member": "Mo(110), with half a layer of O in threefold hollows (2×1)", "note": "1s of O in ClMoO2, bonded to Mo, and to 2 Mo of the surface; its own record has a doubt; its sort is unchecked against measurements", "r²SCAN": 530.44, "RPBE": 530.48, "PBEsol": 530.7}, {"member": "Ru(0001), with a quarter layer of O in hcp hollows (2×2)", "note": "1s of O in ClMoO2, bonded to Mo, and to Ru of the surface; its sort is unchecked against measurements", "r²SCAN": 530.13, "RPBE": 530.15, "PBEsol": 530.34}, {"member": "W(110), with half a layer of O in threefold hollows (2×1)", "note": "1s of O in ClMoO2, bonded to Mo, and to W of the surface; its own record has a doubt; its sort is unchecked against measurements", "r²SCAN": 530.02, "RPBE": 530.09, "PBEsol": 530.28}, {"member": "bare Ag(111)", "note": "1s of O in ClMoO2, bonded to Mo, and to Ag of the surface; its sort is unchecked against measurements", "r²SCAN": 529.99, "RPBE": 530.01, "PBEsol": 530.16}, {"member": "bare Al(111)", "note": "1s of O in ClMoO2, bonded to Mo, and to Al of the surface; its own record has a doubt; its sort is unchecked against measurements", "r²SCAN": 529.73, "RPBE": 529.78, "PBEsol": 529.98}, {"member": "bare Au(111)", "note": "1s of O in ClMoO2, bonded to Mo; its sort is unchecked against measurements", "r²SCAN": 529.72, "RPBE": 529.77, "PBEsol": 529.89}, {"member": "bare Co(0001)", "note": "1s of O in ClMoO2, bonded to Mo, and to 2 Co of the surface; its sort is unchecked against measurements", "r²SCAN": 530.32, "RPBE": 530.44, "PBEsol": 530.64}, {"member": "bare Cu(110)", "note": "1s of O in ClMoO2, bonded to Mo, and to 2 Cu of the surface; its own record has a doubt; its sort is unchecked against measurements", "r²SCAN": 530.27, "RPBE": 530.33, "PBEsol": 530.52}, {"member": "bare Cu(111)", "note": "1s of O in ClMoO2, bonded to Mo, and to Cu of the surface; its sort is unchecked against measurements", "r²SCAN": 530.05, "RPBE": 530.08, "PBEsol": 530.25}, {"member": "bare Ir(111)", "note": "1s of O in ClMoO2, bonded to Mo, and to Ir of the surface; its sort is unchecked against measurements", "r²SCAN": 530.07, "RPBE": 530.12, "PBEsol": 530.3}, {"member": "bare Ni(111)", "note": "1s of O in ClMoO2, bonded to Mo, and to Ni of the surface; its sort is unchecked against measurements", "r²SCAN": 530.02, "RPBE": 530.05, "PBEsol": 530.2}, {"member": "bare Pd(111)", "note": "1s of O in ClMoO2, bonded to Mo, and to Pd of the surface; its sort is unchecked against measurements", "r²SCAN": 529.7, "RPBE": 529.74, "PBEsol": 529.89}, {"member": "bare Pt(111)", "note": "1s of O in ClMoO2, bonded to Mo, and to Pt of the surface; its own record has a doubt; its sort is unchecked against measurements", "r²SCAN": 529.78, "RPBE": 529.84, "PBEsol": 529.99}, {"member": "bare Rh(111)", "note": "1s of O in ClMoO2, bonded to Mo, and to Rh of the surface; its sort is unchecked against measurements", "r²SCAN": 529.9, "RPBE": 529.94, "PBEsol": 530.12}, {"member": "bare Ru(0001)", "note": "1s of O in ClMoO2, bonded to Mo, and to Ru of the surface; its sort is unchecked against measurements", "r²SCAN": 529.96, "RPBE": 530.01, "PBEsol": 530.2}, {"member": "bare TiN(100)", "note": "1s of O in ClMoO2, bonded to Mo, and to Ti of the surface; its sort is unchecked against measurements", "r²SCAN": 530.02, "RPBE": 530.03, "PBEsol": 530.2}, {"member": "bare W(110)", "note": "1s of O in ClMoO2, bonded to Mo, and to 2 W of the surface; its sort is unchecked against measurements", "r²SCAN": 530.59, "RPBE": 530.66, "PBEsol": 530.86}, {"member": "bare cubic TaN(100), distorted", "note": "1s of O in ClMoO2, bonded to Mo, and to Ta of the surface; its own record has a doubt; its sort is unchecked against measurements. Here the slab is probably too thin or too distorted, so Ta's lines may be off by 0.8 eV, which can be most of a shift, and others are less sure.", "r²SCAN": 530.03, "RPBE": 530.05, "PBEsol": 530.23}], "agreement": {"margin": 0.1, "all methods": {"on_each_member's_sign": {"agree": 18, "disagree": 0}, "on_each_pair's_order": {"agree": 107, "disagree": 0, "too_close_to_tell": 46}}, "RPBE against r²SCAN": {"on_each_member's_sign": {"agree": 18, "disagree": 0}, "on_each_pair's_order": {"agree": 109, "disagree": 0, "too_close_to_tell": 44}, "mean_difference": 0.0461, "mean_absolute_difference_as_percent_of_the_mean_size": 0.0, "mean_absolute_difference_in_changes_between_members_as_percent_of_their_mean_size": 10.0}, "PBEsol against r²SCAN": {"on_each_member's_sign": {"agree": 18, "disagree": 0}, "on_each_pair's_order": {"agree": 109, "disagree": 0, "too_close_to_tell": 44}, "mean_difference": 0.223, "mean_absolute_difference_as_percent_of_the_mean_size": 0.0, "mean_absolute_difference_in_changes_between_members_as_percent_of_their_mean_size": 16.9}}}, {"quantity": "shift from the substrate's own line, of a surface atom that the species has changed, in eV", "methods_and_checks": ["Plane-wave PAW DFT in VASP 6.6.1, as the difference of total energies with and without a core hole, corrected on a surface for the hole's periodic images. Each functional takes the same structure, which r²SCAN+rVV10 in our DFT code relaxed, mostly from a learned potential's proposal. Each element's binding energies are tied to one measured line, so the functionals' agreement on their size shows little, and it's their changes between members that test them. The runs have a frozen core, and on our test molecules r²SCAN's 2p shifts of Al, Si, P and S were on average 6 to 7% larger than all-electron PySCF's, by up to 0.6 eV, and some metals' were off by as large a share or more. A small shift whose initial- and final-state parts nearly cancel can be off by a larger one. A member with unlike atoms of an element gives the sort that its note names. Unless the quantity names an element, that atom can be of another element from one member to the next, as the one that binds comes first. Outside metals each face has its own zero, its vacuum level, so a change of binding energy between faces includes that of their potentials, and spectra wouldn't show it as it stands. Members can differ in their site and coverage, and their own records have the known errors."], "members": [{"member": "Mo(110), with half a layer of O in threefold hollows (2×1)", "note": "3d5/2 of surface Mo bonded to 2 O and 10 Mo, and to O of the species; its own record has a doubt; its sort is unchecked against measurements", "r²SCAN": 0.53, "RPBE": 0.49, "PBEsol": 0.49}, {"member": "Ru(0001), with a quarter layer of O in hcp hollows (2×2)", "note": "3d5/2 of surface Ru bonded to 9 Ru, and to O of the species; its sort is unchecked against measurements", "r²SCAN": -0.05, "RPBE": -0.05, "PBEsol": -0.03}, {"member": "W(110), with half a layer of O in threefold hollows (2×1)", "note": "4f7/2 of surface W bonded to O and 10 W, and to O of the species; its own record has a doubt; its sort is unchecked against measurements", "r²SCAN": 0.41, "RPBE": 0.37, "PBEsol": 0.37}, {"member": "bare Ag(111)", "note": "3d5/2 of surface Ag bonded to 9 Ag, and to O of the species; its sort is unchecked against measurements", "r²SCAN": -0.14, "RPBE": -0.12, "PBEsol": -0.12}, {"member": "bare Al(111)", "note": "2p3/2 of surface Al bonded to 8 Al, and to O of the species; its own record has a doubt; its sort is unchecked against measurements", "r²SCAN": 0.24, "RPBE": 0.26, "PBEsol": 0.24}, {"member": "bare AlN(10-10)", "note": "2p3/2 of surface Al bonded to 3 N, and to O of the species; its sort is unchecked against measurements", "r²SCAN": 0.83, "HSE06": 0.85, "PBEsol": 0.77}, {"member": "bare Au(111)", "note": "4f7/2 of surface Au bonded to 9 Au, and to Cl of the species; its sort is unchecked against measurements", "r²SCAN": -0.41, "RPBE": -0.39, "PBEsol": -0.38}, {"member": "bare Co(0001)", "note": "2p3/2 of surface Co bonded to 9 Co, and to O of the species; its own record has a doubt; its sort is unchecked against measurements", "r²SCAN": -0.09, "RPBE": -0.18, "PBEsol": -0.18}, {"member": "bare Cu(110)", "note": "2p3/2 of surface Cu bonded to 7 Cu, and to O of the species; its own record has a doubt; its sort is unchecked against measurements", "r²SCAN": -0.31, "RPBE": -0.31, "PBEsol": -0.31}, {"member": "bare Cu(111)", "note": "2p3/2 of surface Cu bonded to 9 Cu, and to O of the species; its sort is unchecked against measurements", "r²SCAN": -0.13, "RPBE": -0.13, "PBEsol": -0.12}, {"member": "bare GaAs(110)", "note": "2p3/2 of surface Ga bonded to 3 As, and to O of the species; its sort is unchecked against measurements", "r²SCAN": 0.08, "HSE06": 0.09, "PBEsol": 0.06}, {"member": "bare GaN(10-10)", "note": "2p3/2 of surface Ga bonded to 3 N, and to O of the species; its sort is unchecked against measurements", "r²SCAN": 0.16, "HSE06": 0.19, "PBEsol": 0.15}, {"member": "bare Ge(100), with buckled dimers (p(2×2))", "note": "3d5/2 of surface Ge bonded to 3 Ge, and to O of the species; its sort is unchecked against measurements", "r²SCAN": 0.39, "HSE06": 0.41, "PBEsol": 0.34}, {"member": "bare InAs(110)", "note": "3d5/2 of surface In bonded to 3 As, and to Cl of the species; its sort is unchecked against measurements", "r²SCAN": 0.19, "HSE06": 0.21, "PBEsol": 0.16}, {"member": "bare InP(110)", "note": "3d5/2 of surface In bonded to 3 P, and to Cl of the species; its sort is unchecked against measurements", "r²SCAN": 0.17, "HSE06": 0.19, "PBEsol": 0.15}, {"member": "bare Ir(111)", "note": "4f7/2 of surface Ir bonded to 9 Ir, and to O of the species; its sort is unchecked against measurements", "r²SCAN": -0.14, "RPBE": -0.14, "PBEsol": -0.13}, {"member": "bare Ni(111)", "note": "2p3/2 of surface Ni bonded to 9 Ni, and to O of the species; its own record has a doubt; its sort is unchecked against measurements", "r²SCAN": -0.04, "RPBE": -0.06, "PBEsol": -0.06}, {"member": "bare Pd(111)", "note": "3d5/2 of surface Pd bonded to 9 Pd, and to O of the species; its sort is unchecked against measurements", "r²SCAN": -0.03, "RPBE": -0.05, "PBEsol": -0.05}, {"member": "bare Pt(111)", "note": "4f7/2 of surface Pt bonded to 9 Pt, and to O of the species; its own record has a doubt; its sort is unchecked against measurements", "r²SCAN": 0.23, "RPBE": 0.19, "PBEsol": 0.18}, {"member": "bare Rh(111)", "note": "3d5/2 of surface Rh bonded to 9 Rh, and to O of the species; its sort is unchecked against measurements", "r²SCAN": -0.14, "RPBE": -0.16, "PBEsol": -0.16}, {"member": "bare Ru(0001)", "note": "3d5/2 of surface Ru bonded to 9 Ru, and to O of the species; its sort is unchecked against measurements", "r²SCAN": -0.1, "RPBE": -0.09, "PBEsol": -0.07}, {"member": "bare Si(100), with buckled dimers (p(2×2))", "note": "2p3/2 of surface Si bonded to 3 Si, and to O of the species; its sort is unchecked against measurements", "r²SCAN": 0.83, "HSE06": 0.84, "PBEsol": 0.72}, {"member": "bare TiN(100)", "note": "2p3/2 of surface Ti bonded to 5 N, and to O of the species; its sort is unchecked against measurements", "r²SCAN": 0.64, "RPBE": 0.55, "PBEsol": 0.53}, {"member": "bare W(110)", "note": "4f7/2 of surface W bonded to 10 W, and to O of the species; the mean of 1 at -0.20 and 2 at 0.16 in r²SCAN; its sort is unchecked against measurements", "r²SCAN": 0.04, "RPBE": 0.03, "PBEsol": 0.04}, {"member": "bare anatase TiO₂(101)", "note": "2p3/2 of surface Ti bonded to 5 O, and to O of the species; its sort is unchecked against measurements", "r²SCAN": -0.03, "HSE06": -0.05, "PBEsol": -0.03}, {"member": "bare bixbyite In₂O₃(111)", "note": "1s of surface O bonded to In, and to Mo of the species; its own record has a doubt; its sort is unchecked against measurements", "r²SCAN": 1.55, "HSE06": 1.63, "PBEsol": 1.42}, {"member": "bare cubic TaN(100), distorted", "note": "4f7/2 of surface Ta bonded to 5 N, and to O of the species; its own record has a doubt; its sort is unchecked against measurements. Here the slab is probably too thin or too distorted, so Ta's lines may be off by 0.8 eV, which can be most of a shift, and others are less sure.", "r²SCAN": 0.3, "RPBE": 0.2, "PBEsol": 0.17}, {"member": "bare hexagonal La₂O₃(0001)", "note": "1s of surface O bonded to La, and to Mo of the species; its own record has a doubt; its sort is unchecked against measurements. Its energy was slow to settle, as La₂O₃'s is without a hole too.", "r²SCAN": 1.21, "HSE06": 1.28, "PBEsol": 1.06}, {"member": "bare monoclinic HfO₂(-111)", "note": "1s of surface O bonded to 2 Hf, and to Mo of the species; its sort is unchecked against measurements", "r²SCAN": 1.03, "HSE06": 1.06, "PBEsol": 0.93}, {"member": "bare monoclinic ZrO₂(-111)", "note": "1s of surface O bonded to 2 Zr, and to Mo of the species; its sort is unchecked against measurements", "r²SCAN": 1.05, "HSE06": 1.08, "PBEsol": 0.95}, {"member": "bare rutile SnO₂(110)", "note": "3d5/2 of surface Sn bonded to 5 O, and to O of the species; its sort is unchecked against measurements", "r²SCAN": 0.43, "HSE06": 0.46, "PBEsol": 0.4}, {"member": "bare rutile TiO₂(110)", "note": "2p3/2 of surface Ti bonded to 5 O, and to O of the species; its sort is unchecked against measurements", "r²SCAN": 0.25, "HSE06": 0.3, "PBEsol": 0.23}, {"member": "bare wurtzite ZnO(10-10)", "note": "2p3/2 of surface Zn bonded to 3 O, and to O of the species; its sort is unchecked against measurements", "r²SCAN": 0.19, "HSE06": 0.2, "PBEsol": 0.2}, {"member": "bare β-Ga₂O₃(010)", "note": "2p3/2 of surface Ga bonded to 3 O, and to O of the species; its own record has a doubt; its sort is unchecked against measurements", "r²SCAN": -0.15, "HSE06": -0.16, "PBEsol": -0.1}], "agreement": {"margin": 0.1, "all methods": {"on_each_member's_sign": {"agree": 25, "disagree": 0, "too_close_to_tell": 9}, "on_each_pair's_order": {"agree": 460, "disagree": 0, "too_close_to_tell": 101}}, "PBEsol against r²SCAN": {"on_each_member's_sign": {"agree": 25, "disagree": 0, "too_close_to_tell": 9}, "on_each_pair's_order": {"agree": 460, "disagree": 0, "too_close_to_tell": 101}, "mean_difference": -0.0344, "mean_absolute_difference_as_percent_of_the_mean_size": 12.2, "mean_absolute_difference_in_changes_between_members_as_percent_of_their_mean_size": 11.7}, "RPBE against r²SCAN": {"on_each_member's_sign": {"agree": 12, "disagree": 0, "too_close_to_tell": 6}, "on_each_pair's_order": {"agree": 110, "disagree": 0, "too_close_to_tell": 43}, "mean_difference": -0.0222, "mean_absolute_difference_as_percent_of_the_mean_size": 13.6, "mean_absolute_difference_in_changes_between_members_as_percent_of_their_mean_size": 13.2}, "HSE06 against r²SCAN": {"on_each_member's_sign": {"agree": 14, "disagree": 0, "too_close_to_tell": 2}, "on_each_pair's_order": {"agree": 105, "disagree": 0, "too_close_to_tell": 15}, "mean_difference": 0.025, "mean_absolute_difference_as_percent_of_the_mean_size": 5.4, "mean_absolute_difference_in_changes_between_members_as_percent_of_their_mean_size": 4.9}}}, {"quantity": "Mo 3d5/2 binding energy from the clean face's vacuum level, in eV", "methods_and_checks": ["Plane-wave PAW DFT in VASP 6.6.1, as the difference of total energies with and without a core hole, corrected on a surface for the hole's periodic images. Each functional takes the same structure, which r²SCAN+rVV10 in our DFT code relaxed, mostly from a learned potential's proposal. Each element's binding energies are tied to one measured line, so the functionals' agreement on their size shows little, and it's their changes between members that test them. The runs have a frozen core, and on our test molecules r²SCAN's 2p shifts of Al, Si, P and S were on average 6 to 7% larger than all-electron PySCF's, by up to 0.6 eV, and some metals' were off by as large a share or more. A small shift whose initial- and final-state parts nearly cancel can be off by a larger one. A member with unlike atoms of an element gives the sort that its note names. Unless the quantity names an element, that atom can be of another element from one member to the next, as the one that binds comes first. Outside metals each face has its own zero, its vacuum level, so a change of binding energy between faces includes that of their potentials, and spectra wouldn't show it as it stands. Members can differ in their site and coverage, and their own records have the known errors."], "members": [{"member": "bare AlN(10-10)", "note": "3d5/2 of Mo in ClMoO2, bonded to 2 O and Cl, and to N of the surface; its own record has a doubt; its sort is unchecked against measurements. Its energy was slow to settle, probably as electrons drifted into a level that the hole pulls down, so every functional's value may include some or all of that transfer.", "r²SCAN": 236.58, "HSE06": 237.26, "PBEsol": 236.14}, {"member": "bare GaAs(110)", "note": "3d5/2 of Mo in ClMoO2, bonded to 2 O and Cl, and to As of the surface; its own record has a doubt; its sort is unchecked against measurements. Its energy was slow to settle, probably as electrons drifted into a level that the hole pulls down, so every functional's value may include some or all of that transfer.", "r²SCAN": 235.76, "HSE06": 236.46, "PBEsol": 235.3}, {"member": "bare GaN(10-10)", "note": "3d5/2 of Mo in ClMoO2, bonded to 2 O and Cl, and to 2 N and Ga of the surface; its own record has a doubt; its sort is unchecked against measurements. Its energy was slow to settle, probably as electrons drifted into a level that the hole pulls down, so every functional's value may include some or all of that transfer. Its values, but for PBEsol's, are from a second start, which stops sooner, with less transfer of electrons, and where a transfer is real the first may be the better.", "r²SCAN": 236.68, "HSE06": 237.43, "PBEsol": 236.23}, {"member": "bare Ge(100), with buckled dimers (p(2×2))", "note": "3d5/2 of Mo in ClMoO2, bonded to 2 O and Cl, and to 2 Ge of the surface; its own record has a doubt; its sort is unchecked against measurements. Its energy was slow to settle, probably as electrons drifted into a level that the hole pulls down, so every functional's value may include some or all of that transfer.", "r²SCAN": 234.97, "HSE06": 235.48, "PBEsol": 234.58}, {"member": "bare InAs(110)", "note": "3d5/2 of Mo in ClMoO2, bonded to 2 O and Cl, and to As of the surface; its own record has a doubt; its sort is unchecked against measurements. Its energy was slow to settle, probably as electrons drifted into a level that the hole pulls down, so every functional's value may include some or all of that transfer.", "r²SCAN": 235.63, "HSE06": 236.29, "PBEsol": 235.18}, {"member": "bare InP(110)", "note": "3d5/2 of Mo in ClMoO2, bonded to 2 O and Cl, and to P of the surface; its own record has a doubt; its sort is unchecked against measurements. Its energy was slow to settle, probably as electrons drifted into a level that the hole pulls down, so every functional's value may include some or all of that transfer.", "r²SCAN": 235.95, "HSE06": 236.67, "PBEsol": 235.5}, {"member": "bare Si(100), with buckled dimers (p(2×2))", "note": "3d5/2 of Mo in ClMoO2, bonded to 2 O and Cl, and to Si of the surface; its own record has a doubt; its sort is unchecked against measurements. Its energy was slow to settle, probably as electrons drifted into a level that the hole pulls down, so every functional's value may include some or all of that transfer.", "HSE06": 235.09, "PBEsol": 234.5}, {"member": "bare anatase TiO₂(101)", "note": "3d5/2 of Mo in ClMoO2, bonded to 2 O and Cl, and to O of the surface; its own record has a doubt; its sort is unchecked against measurements. Its energy was slow to settle, probably as electrons drifted into a level that the hole pulls down, so every functional's value may include some or all of that transfer.", "r²SCAN": 238.07, "HSE06": 238.91, "PBEsol": 237.52}, {"member": "bare bixbyite In₂O₃(111)", "note": "3d5/2 of Mo in ClMoO2, bonded to 2 O and Cl, and to O of the surface; its own record has a doubt; its sort is unchecked against measurements. Its energy was slow to settle, probably as electrons drifted into a level that the hole pulls down, so every functional's value may include some or all of that transfer.", "r²SCAN": 237.78, "HSE06": 238.63, "PBEsol": 237.26}, {"member": "bare hexagonal La₂O₃(0001)", "note": "3d5/2 of Mo in ClMoO2, bonded to 2 O and Cl, and to 2 O of the surface; its own record has a doubt; its sort is unchecked against measurements. Its energy was slow to settle, as La₂O₃'s is without a hole too.", "r²SCAN": 236.16, "HSE06": 236.98, "PBEsol": 235.78}, {"member": "bare monoclinic HfO₂(-111)", "note": "3d5/2 of Mo in ClMoO2, bonded to 2 O and Cl, and to 2 O of the surface; its own record has a doubt; its sort is unchecked against measurements. Its energy was slow to settle, probably as electrons drifted into a level that the hole pulls down, so every functional's value may include some or all of that transfer.", "r²SCAN": 238.1, "HSE06": 239.03, "PBEsol": 237.61}, {"member": "bare monoclinic ZrO₂(-111)", "note": "3d5/2 of Mo in ClMoO2, bonded to 2 O and Cl, and to 2 O of the surface; its own record has a doubt; its sort is unchecked against measurements. Its energy was slow to settle, probably as electrons drifted into a level that the hole pulls down, so every functional's value may include some or all of that transfer.", "r²SCAN": 237.97, "HSE06": 238.87, "PBEsol": 237.46}, {"member": "bare rutile SnO₂(110)", "note": "3d5/2 of Mo in ClMoO2, bonded to 2 O and Cl, and to 3 O of the surface; its own record has a doubt; its sort is unchecked against measurements. Its energy was slow to settle, probably as electrons drifted into a level that the hole pulls down, so every functional's value may include some or all of that transfer.", "HSE06": 239.9, "PBEsol": 238.3}, {"member": "bare rutile TiO₂(110)", "note": "3d5/2 of Mo in ClMoO2, bonded to 2 O and Cl, and to 3 O of the surface; its own record has a doubt; its sort is unchecked against measurements. Its energy was slow to settle, probably as electrons drifted into a level that the hole pulls down, so every functional's value may include some or all of that transfer.", "r²SCAN": 238.28, "HSE06": 239.18, "PBEsol": 237.7}, {"member": "bare wurtzite ZnO(10-10)", "note": "3d5/2 of Mo in ClMoO2, bonded to 2 O and Cl, and to 2 O of the surface; its own record has a doubt; its sort is unchecked against measurements. Its energy was slow to settle, probably as electrons drifted into a level that the hole pulls down, so every functional's value may include some or all of that transfer. Its values, but for PBEsol's, are from a second start, which stops sooner, with less transfer of electrons, and where a transfer is real the first may be the better.", "HSE06": 238.52, "PBEsol": 237.05}, {"member": "bare β-Ga₂O₃(010)", "note": "3d5/2 of Mo in ClMoO2, bonded to 2 O and Cl, and to 2 O of the surface; its own record has a doubt; its sort is unchecked against measurements. Its energy was slow to settle, probably as electrons drifted into a level that the hole pulls down, so every functional's value may include some or all of that transfer.", "r²SCAN": 238.43, "HSE06": 239.36, "PBEsol": 237.93}]}, {"quantity": "Cl 2p3/2 binding energy from the clean face's vacuum level, in eV", "methods_and_checks": ["Plane-wave PAW DFT in VASP 6.6.1, as the difference of total energies with and without a core hole, corrected on a surface for the hole's periodic images. Each functional takes the same structure, which r²SCAN+rVV10 in our DFT code relaxed, mostly from a learned potential's proposal. Each element's binding energies are tied to one measured line, so the functionals' agreement on their size shows little, and it's their changes between members that test them. The runs have a frozen core, and on our test molecules r²SCAN's 2p shifts of Al, Si, P and S were on average 6 to 7% larger than all-electron PySCF's, by up to 0.6 eV, and some metals' were off by as large a share or more. A small shift whose initial- and final-state parts nearly cancel can be off by a larger one. A member with unlike atoms of an element gives the sort that its note names. Unless the quantity names an element, that atom can be of another element from one member to the next, as the one that binds comes first. Outside metals each face has its own zero, its vacuum level, so a change of binding energy between faces includes that of their potentials, and spectra wouldn't show it as it stands. Members can differ in their site and coverage, and their own records have the known errors."], "members": [{"member": "bare AlN(10-10)", "note": "2p3/2 of Cl, bonded to Al of the surface; its sort is unchecked against measurements", "r²SCAN": 203.6, "HSE06": 203.55, "PBEsol": 203.64}, {"member": "bare GaAs(110)", "note": "2p3/2 of Cl, bonded to Ga of the surface; its sort is unchecked against measurements", "r²SCAN": 202.94, "HSE06": 202.91, "PBEsol": 202.95}, {"member": "bare GaN(10-10)", "note": "2p3/2 of Cl in ClMoO2, bonded to Mo, and to Ga of the surface; its sort is unchecked against measurements", "r²SCAN": 204.01, "HSE06": 204.03, "PBEsol": 204.05}, {"member": "bare Ge(100), with buckled dimers (p(2×2))", "note": "2p3/2 of Cl, bonded to Ge of the surface; its sort is unchecked against measurements", "r²SCAN": 203.01, "HSE06": 202.97, "PBEsol": 202.99}, {"member": "bare InAs(110)", "note": "2p3/2 of Cl, bonded to In of the surface; its sort is unchecked against measurements", "r²SCAN": 202.46, "HSE06": 202.41, "PBEsol": 202.48}, {"member": "bare InP(110)", "note": "2p3/2 of Cl, bonded to In of the surface; its sort is unchecked against measurements", "r²SCAN": 202.63, "HSE06": 202.59, "PBEsol": 202.66}, {"member": "bare Si(100), with buckled dimers (p(2×2))", "note": "2p3/2 of Cl, bonded to Si of the surface; its sort is unchecked against measurements", "r²SCAN": 204.0, "HSE06": 203.94, "PBEsol": 203.92}, {"member": "bare anatase TiO₂(101)", "note": "2p3/2 of Cl, bonded to Ti of the surface; its sort is unchecked against measurements", "r²SCAN": 203.15, "HSE06": 203.21, "PBEsol": 203.19}, {"member": "bare bixbyite In₂O₃(111)", "note": "2p3/2 of Cl, bonded to 3 In of the surface; its own record has a doubt; its sort is unchecked against measurements", "r²SCAN": 204.54, "HSE06": 204.55, "PBEsol": 204.51}, {"member": "bare hexagonal La₂O₃(0001)", "note": "2p3/2 of Cl, bonded to 3 La of the surface; its own record has a doubt; its sort is unchecked against measurements. Its energy was slow to settle, as La₂O₃'s is without a hole too.", "r²SCAN": 203.16, "HSE06": 203.21, "PBEsol": 203.18}, {"member": "bare monoclinic HfO₂(-111)", "note": "2p3/2 of Cl, bonded to 2 Hf of the surface; its sort is unchecked against measurements", "r²SCAN": 203.46, "HSE06": 203.46, "PBEsol": 203.52}, {"member": "bare monoclinic ZrO₂(-111)", "note": "2p3/2 of Cl, bonded to 2 Zr of the surface; its sort is unchecked against measurements", "r²SCAN": 203.23, "HSE06": 203.25, "PBEsol": 203.29}, {"member": "bare rutile SnO₂(110)", "note": "2p3/2 of Cl, bonded to Sn of the surface; its sort is unchecked against measurements", "r²SCAN": 204.19, "HSE06": 204.26, "PBEsol": 204.07}, {"member": "bare rutile TiO₂(110)", "note": "2p3/2 of Cl in ClMoO2, bonded to Mo, and to Ti of the surface; its sort is unchecked against measurements", "r²SCAN": 204.43, "HSE06": 204.56, "PBEsol": 204.41}, {"member": "bare wurtzite ZnO(10-10)", "note": "2p3/2 of Cl, bonded to 2 Zn of the surface; its sort is unchecked against measurements", "r²SCAN": 203.8, "HSE06": 203.79, "PBEsol": 203.84}, {"member": "bare β-Ga₂O₃(010)", "note": "2p3/2 of Cl, bonded to 2 Ga of the surface; its own record has a doubt; its sort is unchecked against measurements", "r²SCAN": 205.45, "HSE06": 205.47, "PBEsol": 205.41}], "agreement": {"margin": 0.1, "all methods": {"on_each_member's_sign": {"agree": 16, "disagree": 0}, "on_each_pair's_order": {"agree": 111, "disagree": 0, "too_close_to_tell": 9}}, "HSE06 against r²SCAN": {"on_each_member's_sign": {"agree": 16, "disagree": 0}, "on_each_pair's_order": {"agree": 113, "disagree": 0, "too_close_to_tell": 7}, "mean_difference": 0.00625, "mean_absolute_difference_as_percent_of_the_mean_size": 0.0, "mean_absolute_difference_in_changes_between_members_as_percent_of_their_mean_size": 6.6}, "PBEsol against r²SCAN": {"on_each_member's_sign": {"agree": 16, "disagree": 0}, "on_each_pair's_order": {"agree": 112, "disagree": 0, "too_close_to_tell": 8}, "mean_difference": 0.00312, "mean_absolute_difference_as_percent_of_the_mean_size": 0.0, "mean_absolute_difference_in_changes_between_members_as_percent_of_their_mean_size": 6.3}}}, {"quantity": "O 1s binding energy from the clean face's vacuum level, in eV", "methods_and_checks": ["Plane-wave PAW DFT in VASP 6.6.1, as the difference of total energies with and without a core hole, corrected on a surface for the hole's periodic images. Each functional takes the same structure, which r²SCAN+rVV10 in our DFT code relaxed, mostly from a learned potential's proposal. Each element's binding energies are tied to one measured line, so the functionals' agreement on their size shows little, and it's their changes between members that test them. The runs have a frozen core, and on our test molecules r²SCAN's 2p shifts of Al, Si, P and S were on average 6 to 7% larger than all-electron PySCF's, by up to 0.6 eV, and some metals' were off by as large a share or more. A small shift whose initial- and final-state parts nearly cancel can be off by a larger one. A member with unlike atoms of an element gives the sort that its note names. Unless the quantity names an element, that atom can be of another element from one member to the next, as the one that binds comes first. Outside metals each face has its own zero, its vacuum level, so a change of binding energy between faces includes that of their potentials, and spectra wouldn't show it as it stands. Members can differ in their site and coverage, and their own records have the known errors."], "members": [{"member": "bare AlN(10-10)", "note": "1s of O in ClMoO2, bonded to Mo, and to Al of the surface; its sort is unchecked against measurements", "r²SCAN": 535.69, "HSE06": 535.63, "PBEsol": 535.79}, {"member": "bare GaAs(110)", "note": "1s of O in ClMoO2, bonded to Mo, and to Ga of the surface; its own record has a doubt; its sort is unchecked against measurements. Its energy was slow to settle, probably as electrons drifted into a level that the hole pulls down, so every functional's value may include some or all of that transfer.", "r²SCAN": 536.06, "HSE06": 536.13, "PBEsol": 536.07}, {"member": "bare GaN(10-10)", "note": "1s of O in ClMoO2, bonded to Mo, and to Ga of the surface; its own record has a doubt; its sort is unchecked against measurements. Its energy was slow to settle, probably as electrons drifted into a level that the hole pulls down, so every functional's value may include some or all of that transfer.", "r²SCAN": 535.65, "HSE06": 535.67, "PBEsol": 535.78}, {"member": "bare Ge(100), with buckled dimers (p(2×2))", "note": "1s of O in ClMoO2, bonded to Mo, and to Ge of the surface; its own record has a doubt; its sort is unchecked against measurements. Its energy was slow to settle, probably as electrons drifted into a level that the hole pulls down, so every functional's value may include some or all of that transfer.", "r²SCAN": 535.13, "HSE06": 535.06, "PBEsol": 535.21}, {"member": "bare InAs(110)", "note": "1s of O in ClMoO2, bonded to Mo, and to In of the surface; its own record has a doubt; its sort is unchecked against measurements. Its energy was slow to settle, probably as electrons drifted into a level that the hole pulls down, so every functional's value may include some or all of that transfer.", "r²SCAN": 535.74, "HSE06": 535.77, "PBEsol": 535.76}, {"member": "bare InP(110)", "note": "1s of O in ClMoO2, bonded to Mo, and to In of the surface; its own record has a doubt; its sort is unchecked against measurements. Its energy was slow to settle, probably as electrons drifted into a level that the hole pulls down, so every functional's value may include some or all of that transfer.", "r²SCAN": 535.98, "HSE06": 536.03, "PBEsol": 536.0}, {"member": "bare Si(100), with buckled dimers (p(2×2))", "note": "1s of O in ClMoO2, bonded to Mo, and to Si of the surface; its sort is unchecked against measurements", "r²SCAN": 535.83, "HSE06": 535.76, "PBEsol": 535.85}, {"member": "bare anatase TiO₂(101)", "note": "1s of O in ClMoO2, bonded to Mo, and to Ti of the surface; its sort is unchecked against measurements", "r²SCAN": 536.51, "HSE06": 536.59, "PBEsol": 536.54}, {"member": "bare bixbyite In₂O₃(111)", "note": "1s of O in ClMoO2, bonded to Mo, and to In of the surface; its own record has a doubt; its sort is unchecked against measurements", "r²SCAN": 536.49, "HSE06": 536.54, "PBEsol": 536.52}, {"member": "bare hexagonal La₂O₃(0001)", "note": "1s of O in ClMoO2, bonded to Mo, and to La of the surface; its own record has a doubt; its sort is unchecked against measurements. Its energy was slow to settle, as La₂O₃'s is without a hole too.", "r²SCAN": 534.32, "HSE06": 534.34, "PBEsol": 534.45}, {"member": "bare monoclinic HfO₂(-111)", "note": "1s of O in ClMoO2, bonded to Mo, and to Hf of the surface; the mean of 1 at 536.54 and 1 at 536.96 in r²SCAN; its sort is unchecked against measurements", "r²SCAN": 536.75, "HSE06": 536.83, "PBEsol": 536.8}, {"member": "bare monoclinic ZrO₂(-111)", "note": "1s of O in ClMoO2, bonded to Mo, and to Zr of the surface; its sort is unchecked against measurements", "r²SCAN": 536.27, "HSE06": 536.35, "PBEsol": 536.34}, {"member": "bare rutile SnO₂(110)", "note": "1s of O in ClMoO2, bonded to Mo, and to Sn of the surface; its own record has a doubt; its sort is unchecked against measurements. Its energy was slow to settle, probably as electrons drifted into a level that the hole pulls down, so every functional's value may include some or all of that transfer.", "HSE06": 537.31, "PBEsol": 537.09}, {"member": "bare rutile TiO₂(110)", "note": "1s of O in ClMoO2, bonded to Mo, and to Ti of the surface; its sort is unchecked against measurements", "r²SCAN": 536.27, "HSE06": 536.37, "PBEsol": 536.31}, {"member": "bare wurtzite ZnO(10-10)", "note": "1s of O in ClMoO2, bonded to Mo, and to Zn of the surface; its own record has a doubt; its sort is unchecked against measurements. Its energy was slow to settle, probably as electrons drifted into a level that the hole pulls down, so every functional's value may include some or all of that transfer.", "HSE06": 536.24, "PBEsol": 536.16}, {"member": "bare β-Ga₂O₃(010)", "note": "1s of O in ClMoO2, bonded to Mo, and to Ga of the surface; its own record has a doubt; its sort is unchecked against measurements", "r²SCAN": 536.94, "HSE06": 537.02, "PBEsol": 536.99}]}]}